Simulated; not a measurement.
{"formula": "SrOsCl6", "space_group": "R-3m", "property": "refractive index and optical absorption", "method": {"name": "r²SCAN+rVV10 by independent particles, moved to HSE06's gap, without excitons, local fields, phonons or spin–orbit coupling", "program": "dft", "known_error": "In our test on PbTe, whose gap spin–orbit coupling nearly closes, this method falsely made it a solar cell of 28% efficiency."}, "notes": ["Spin–orbit coupling, which is left out, may change the gap and this spectrum.", "The onsets share the error of HSE06's gap. In our one test on a magnet of a 4d or 5d metal HSE06's gap was about 2 eV wider than the measured one, and in 44 magnetic insulators of 3d metals it missed by 0.7 eV on average.", "The remaining notes are on the crystal's structure and ground state.", "Without a U, the gap in r²SCAN+rVV10 of a compound with moments on an open d shell can be several times too narrow.", "With spin–orbit coupling a gap in r²SCAN+rVV10 is usually too narrow, so it needn't be nearer the real one than the gap without.", "The magnetic orders were compared without spin–orbit coupling, which is strong on Os, and can change which is lowest.", "r²SCAN+rVV10 can choose the wrong magnetic order, or give one to a crystal that really has none."], "caution": "Some of these results are doubtful; see the notes after them.", "structure": {"cell": {"a": 9.27, "c": 7.905}, "sites": [["Sr", "3a", 0, 0, 0], ["Os", "3b", 0, 0, 0.5], ["Cl", "18h", 0.116, 0.884, 0.6753]], "relaxed_in": "r²SCAN+rVV10", "starting_structure": "a calculated one, made by putting other elements into a structure from the Materials Project or the Crystallography Open Database and relaxing it with the learned potential PET-OMat"}, "values": {"refractive_index_at_long_wavelengths": 2.12, "electronic_permittivity": 4.48, "refractive_index_at_589_nm": 2.28, "refractive_index_at_589_nm_by_polarisation": {"across c": 2.27, "along c": 2.31}, "birefringence_at_long_wavelengths": 0.067, "birefringence_at_589_nm": 0.049, "abbe_number": null, "onset_of_direct_absorption_at_1_per_μm_eV": 1.76, "onset_above_band_gap_eV": 0.12, "onset_of_direct_absorption_at_10_per_μm_eV": 2.62, "direct_absorption_at_589_nm_per_μm": 0, "efficiency_of_an_ideal_solar_cell_0.5_μm_thick_by_direct_absorption_percent": 15.7}, "ground_state": {"method": "r²SCAN+rVV10", "program": "dft", "energy_above_hull_meV_per_atom": 75, "magnetic_order": "antiferromagnetic"}, "notes_on_the_results": {"notes": ["Spin–orbit coupling takes much of r²SCAN+rVV10's gap, so this spectrum, which lacks it, may be far from the real one.", "Every transition is moved up by 1.12 eV, which makes the least direct gap 1.76 eV, as in HSE06. The band gap in HSE06 is 1.64 eV, and without phonons nothing is absorbed between the two.", "The transition across r²SCAN+rVV10's least direct gap is forbidden or nearly so: its Kane energy 2|p|²/m is under 0.01 eV. No transition at that point up to 3.0 eV higher has a mean Kane energy of 1 eV.", "Up to 9 eV, the mean ε₂, smoothed by 0.1 eV, has peaks of 2.7 at 2.7 eV, 3.6 at 3.7 eV, 4.4 at 6.0 eV and 3.6 at 8.1 eV.", "The mean index rises by 0.4249 from 656 to 486 nm, for an Abbe number of 3.0, which doesn't count, since the crystal absorbs at or near those wavelengths.", "Sunlight (AM1.5G) offers 24.2 mA/cm² above the band gap of 1.64 eV, of which a film 500 nm thick on a mirror, with no reflection at its front, absorbs 12.8 by direct transitions. With only the radiative loss of a perfect absorber with that gap, a film's efficiency would be 15.7%. That is as uncertain as the absorption near the edge.", "The shift exceeds the gap that it corrects, so the strength of the absorption near the edge is uncertain. Where that absorption is strong, the index is uncertain too, even at long wavelengths. In a magnet one shift for all transitions is crude, and those within an ion's own shell, which colour many such crystals, are missing. If p, d or f levels of Os form a band edge, spin–orbit coupling mixes them, which can brighten a weak or forbidden transition, though not one that parity forbids.", "The remaining notes are on the crystal's structure and ground state.", "The crystal's relaxation moved far from the starting structure.", "The crystal's strongest bonds, judged by their lengths, formed chains before its relaxation, and now form a three-dimensional network.", "By the formula's charges, its Os has four 5d electrons, and in an octahedron spin–orbit coupling usually leaves such an ion with no moment (J = 0). So the real crystal may well have no moments on Os, and no order of them. In our tests K₂OsBr₆ and Ba₂YIrO₆ kept their moments even with the coupling, though both are really non-magnetic (Warzanowski et al., doi:10.1103/PhysRevB.108.125120, 2023; and Hammerath et al., arXiv:1707.06027, 2017)."]}, "run_times": {"this_property": ["HSE06 single point with band energies (16 atoms, 3×3×3 k-mesh, bands at 4 k-points, spin-polarised): 2.1 min on 16 vCPUs (Intel Xeon).", "r²SCAN+rVV10 single point with independent-particle optics (16 atoms, 5×5×5 k-mesh, 160 bands, k·p interpolation between the k-points, spin-polarised): 65 s on 16 vCPUs (Intel Xeon).", "r²SCAN+rVV10 single point with independent-particle optics (16 atoms, 5×5×5 k-mesh, 1 k-point for the optics, 44 empty bands, spin-polarised): 25 s on 16 vCPUs (Intel Xeon).", "Together these used 58 vCPU-minutes."]}}